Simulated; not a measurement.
{"formula": "K2CaCd2S4", "space_group": "C2/m", "property": "effective masses", "method": {"name": "r²SCAN+rVV10 without spin–orbit coupling or phonons, as the bare bands' conductivity masses, averaged over each edge's carriers at 300 K", "program": "The DFT code and BoltzTraP2 26.3.1", "known_error": "In our tests against HSE06 with spin–orbit coupling, r²SCAN's mean masses were 8% off for the electrons of 12 semiconductors and 13% off for the holes of nine, which were mostly too light."}, "notes": ["A carrier's mass is the harmonic mean over directions.", "The distance to the next band is the least at one k-point, among the states within 0.1 eV of the edge.", "The remaining notes are on the crystal's structure and ground state.", "The gap in r²SCAN+rVV10 is typically 20 to 30% too narrow, by our tests."], "structure": {"cell": {"a": 15.566, "b": 4.12, "c": 7.605, "beta": 109.45}, "sites": [["K", "4i", 0.1218, 0, 0.5421], ["Ca", "2a", 0, 0, 0], ["Cd", "4i", 0.3306, 0, 0.0171], ["S", "4i", 0.2087, 0, 0.1955], ["S", "4i", 0.4858, 0, 0.2425]], "relaxed_in": "r²SCAN+rVV10", "starting_structure": "a calculated one from the Alexandria database"}, "values": {"electron_mass_mₑ": 0.32, "electron_masses_by_direction_mₑ": {"along b": 0.28, "along a": 0.3, "normal to the ab plane": 0.39}, "electron_density_of_states_mass_mₑ": 0.31, "effective_density_of_conduction_states_at_300_K_per_cm3": 4.3e+18, "conduction_bottom_at": "Γ", "distance_to_the_next_conduction_band_eV": 1.27, "hole_mass_mₑ": 1.1, "hole_masses_by_direction_mₑ": {"at 2° from c": 0.4, "along b": 5.1, "at 2° from the normal to the bc plane": 5.7}, "hole_density_of_states_mass_mₑ": 2.6, "effective_density_of_valence_states_at_300_K_per_cm3": 1e+20, "valence_top_at": "Γ", "distance_to_the_next_valence_band_eV": 0.18}, "ground_state": {"method": "r²SCAN+rVV10", "program": "dft", "energy_above_hull_meV_per_atom": 30, "magnetic_order": "none"}, "run_times": {"this_property": ["r²SCAN+rVV10 single point with band energies, 5 runs (9 atoms, 48 k-points): from 3 s (bands at 72 k-points) to 13 s (bands at 320 k-points) on 16 vCPUs, summing to 48 s.", "r²SCAN+rVV10 single point with band energies (9 atoms, 48 k-points, bands at 1 k-point): 4 s on 4 vCPUs (AMD EPYC).", "BoltzTraP2, band interpolation and Boltzmann transport (9 atoms, 3 bands, 583 irreducible k-points): 6 s on 4 vCPUs (AMD EPYC).", "Together these used 13 vCPU-minutes."]}}